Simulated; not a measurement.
{"formula": "Ni2B", "space_group": "I4/mcm", "property": "relaxed structure and ground state", "method": {"name": "PBE", "program": "dft", "in_general": "The crystal is relaxed with density functional theory in a plane-wave PAW code, using PBE, a GGA functional, with spin. DFT starts from a learned potential's guess (PET-MAD or PET-OMat) where that lies near the starting structure, and from the starting structure too where the guess goes far. A few collinear magnetic orders are tried wherever a moment survives, and the relaxation keeps the starting symmetry unless such an order lowers it. All this is at 0 K, for perfectly ordered crystals, without zero-point energy, spin–orbit coupling, a Hubbard U or long-range dispersion forces."}, "structure": {"cell": {"a": 4.973, "c": 4.267}, "sites": [["Ni", "8h", 0.1697, 0.6697, 0], ["B", "4a", 0, 0, 0.25]], "relaxed_in": "PBE", "starting_structure": "a measured one from the Crystallography Open Database", "before_relaxation": {"space_group": "I4/mcm", "cell": {"a": 4.991, "c": 4.247}, "sites": [["Ni", "8h", 0.1677, 0.6677, 0], ["B", "4a", 0, 0, 0.25]]}}, "values": {"volume_Å3_per_atom": 8.8, "density_g_per_cm3": 8.07, "formation_energy_eV_per_atom": -0.291, "band_gap_eV": 0.0, "magnetic_order": "none"}, "measured": ["Measured at an unlisted temperature: a = 4.991 Å and c = 4.247 Å (Havinga et al., Journal of the Less Common Metals, 1972; COD 1511265). The relaxed volume is 0.2% smaller. In the measured cell, the relaxed fractional coordinates put every atom within 0.02 Å of its measured place."], "notes_on_the_results": {"notes": ["Relaxed Ni₂B: space group I4/mcm, 6 atoms in the primitive cell, 8.80 Å³ per atom, 8.07 g/cm³", "Neighbours: Ni has 4 B at 2.13 Å and 11 Ni at 2.39 to 2.72 Å. B has 8 Ni at 2.13 Å and 2 B at 2.13 Å.", "Formation energy: −0.291 eV per atom, from ferromagnetic fcc Ni (space group Fm-3m) and α-rhombohedral B (space group R-3m).", "Magnetism: no moments. No lower state came from starting with parallel or opposed spins.", "Band gap (PBE): none, so it is a metal. The density of states at the Fermi level, averaged over about 0.1 eV, is 0.63 per eV per atom."]}, "run_times": {"this_calculation": ["PBE single point, 11 runs: from 5 s (6 atoms, 192 k-points, spin-polarised) to 11 s (12 atoms, 288 k-points, spin-polarised, light settings) on 4 vCPUs (AMD EPYC), summing to 80 s.", "PBE relaxation (6 atoms, 9×9×9 k-mesh, 7 steps): 9 s on 4 vCPUs (AMD EPYC).", "PBE single point with band energies (6 atoms, 768 k-points, bands at 349 k-points): 15 s on 4 vCPUs (AMD EPYC).", "Together these used 6.9 vCPU-minutes."]}}